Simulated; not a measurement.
{"formula": "CuSO4", "space_group": "Pnma", "property": "surface energy and band edges", "of": {"face": "(0 1 1)", "termination": "half a plane of CuO2, with O at 0.97 Å beneath it as cut"}, "method": {"name": "r²SCAN on a slab", "program": "dft", "known_error": "Magnets with a gap are untested, and on ten faces of other crystals ionisation energies were on average 0.8 eV too low in r²SCAN and 0.4 eV off in HSE06, and up to 1.7 and 1.1 too low."}, "notes": ["The slab was started in the crystal's magnetic order, and no other was tried at the face.", "The band edges are the crystal's own, and leave out the face's states in the gap.", "The moments are sizes, for each element's outermost atoms, however deep those lie. Each is within a sphere whose radius is about 0.4 of its atom's shortest bond, so a change in that bond at the face changes the value by that alone.", "The cut leaves half of one plane on each side, and a face that ends in a whole plane can have very different values.", "The cut breaks 14.4 Cu–O (1.91 to 2.39 Å) bonds per nm², for the two new faces together.", "The slab's atoms weren't shaken in DFT, so any distortion that orders the orbitals at the face may have been missed. In our tests with a U on six faces whose ions have a choice of orbitals, shaking lowered two surface energies, by 12 and 23%.", "The slab is bare and stoichiometric. A learned potential (PET-OMat) chose its cut and starting positions, from which r²SCAN relaxed it, with its middle held. A reconstruction may have been missed.", "The remaining notes are on the crystal's structure and ground state.", "r²SCAN can choose the wrong magnetic order, or give one to a crystal that really has none."], "caution": "Some of these results are doubtful; see the notes after them.", "values": {"surface_energy_J_per_m2": 0.37, "ionisation_energy_eV": 7.64, "electron_affinity_eV": 6.49, "gap_at_face_eV": 1.02, "empty_surface_states_below_conduction_bottom_eV": 0.12, "tensile_surface_stress_averaged_over_directions_N_per_m": -0.3, "outer_atoms_move_out_from_slab_middle_A": {"O": {"least": -0.09, "greatest": 0.08}, "Cu": -0.91}, "moment_within_spheres_of_topmost_atoms_μB": {"Cu": 0.65}, "their_moment_within_spheres_in_the_crystal_μB": {"Cu": 0.71}}, "structure": {"cell": {"a": 8.386, "b": 6.665, "c": 4.877}, "sites": [["Cu", "4a", 0, 0, 0], ["S", "4c", 0.1837, 0.25, 0.4471], ["O", "4c", 0.1305, 0.25, 0.7305], ["O", "4c", 0.3661, 0.25, 0.4333], ["O", "8d", 0.1334, 0.0652, 0.3059]], "relaxed_in": "r²SCAN", "starting_structure": "a measured one from the Crystallography Open Database", "slab": {"atoms": 120, "thickness_A": 19.7, "surface_cell": {"a": 8.26, "b": 8.39, "gamma": 90.0}}}, "ground_state": {"method": "r²SCAN", "program": "dft", "energy_above_hull_meV_per_atom": 0, "magnetic_order": "antiferromagnetic"}, "notes_on_the_results": {"notes": ["Relaxing moves Cu atoms by up to 1.3 Å, so the values are of a face that has rearranged, and may no longer end as it was cut.", "A calculation of the band edges in HSE06 failed.", "The remaining notes are on the crystal's structure and ground state.", "Without a U, the gap in r²SCAN of a compound with moments on an open d shell can be several times too narrow."]}, "run_times": {"this_property": ["The learned potential PET-OMat, first guess at the structure, which DFT may not use (24 atoms): 11 s on 4 vCPUs (Intel Xeon).", "The learned potential PET-OMat, screening and relaxations of candidate slabs, 3 runs (at most 96 atoms): from 3.8 min (1 face) to 11 min (13 faces) on 16 vCPUs, summing to 21 min.", "r²SCAN relaxation in a fixed cell, 8 runs (spin-polarised, cell with vacuum): from 56 s (48 atoms, 8 k-points, 6 steps) to 3.4 min (72 atoms, 15 k-points, 6 steps) on 16 vCPUs, summing to 16 min.", "r²SCAN single point, 16 runs (spin-polarised): from 17 s (24 atoms, 63 k-points) to 4.8 min (120 atoms, 16 k-points, cell with vacuum) on 16 vCPUs (AMD EPYC), summing to 20 min.", "r²SCAN single point with band energies, 4 runs (spin-polarised, cell with vacuum): from 2.8 min (72 atoms, 18 k-points, bands at 18 k-points) to 8.6 min (120 atoms, 16 k-points, bands at 20 k-points) on 16 vCPUs (AMD EPYC), summing to 19 min.", "r²SCAN single point with band energies (24 atoms, 32 k-points, bands at 1 k-point, spin-polarised): 30 s on 4 vCPUs (AMD EPYC).", "HSE06 single point with band energies (24 atoms, 32 k-points, bands at 2 k-points, spin-polarised): 76 s on 16 vCPUs (AMD EPYC).", "HSE06 single point, unfinished (72 atoms, 4 k-points, spin-polarised, cell with vacuum): 5.0 h on 16 vCPUs (AMD EPYC).", "HSE06 single point, 3 runs (48 atoms, 8 k-points, spin-polarised, cell with vacuum): 45 to 63 min each on 16 vCPUs (AMD EPYC), summing to 2.8 h.", "Together these used 145 vCPU-hours.", "These runs were for 4 cuts of its faces together."]}}